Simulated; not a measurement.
{"formula": "SrCu3O4", "space_group": "Pm-3n", "property": "effective masses", "method": {"name": "r²SCAN without spin–orbit coupling or phonons, as the bare bands' conductivity masses, averaged over each edge's carriers at 300 K", "program": "The DFT code and BoltzTraP2 26.3.1", "known_error": "We have no test on magnets, whose masses depend strongly on the functional."}, "notes": ["The distance to the next band is the least at one k-point, among the states within 0.1 eV of the edge.", "The masses are averaged over magnetic domains.", "The moments are held in their order, which a real crystal may have lost at 300 K. Another order, even of nearly the same energy, can halve or double a heavy mass.", "The remaining notes are on the crystal's structure and ground state.", "r²SCAN can choose the wrong magnetic order, or give one to a crystal that really has none."], "caution": "Some of these results are doubtful; see the notes after them.", "values": {"electron_mass_mₑ": 1.8, "electron_density_of_states_mass_mₑ": 2.5, "effective_density_of_conduction_states_at_300_K_per_cm3": 1e+20, "distance_to_the_next_conduction_band_of_its_spin_eV": 0.0, "hole_mass_mₑ": 2.4, "hole_density_of_states_mass_mₑ": 4.5, "effective_density_of_valence_states_at_300_K_per_cm3": 2.4e+20, "distance_to_the_next_valence_band_of_its_spin_eV": 0.08}, "structure": {"cell": {"a": 5.669}, "sites": [["Sr", "2a", 0, 0, 0], ["Cu", "6c", 0.25, 0, 0.5], ["O", "8e", 0.25, 0.25, 0.25]], "relaxed_in": "r²SCAN", "starting_structure": "a calculated one from the Alexandria database"}, "ground_state": {"method": "r²SCAN", "program": "dft", "energy_above_hull_meV_per_atom": 69, "magnetic_order": "antiferromagnetic"}, "notes_on_the_results": {"notes": ["The gap of these bands, 0.18 eV, is well under HSE06's, 2.29, but HSE06 can overstate the gaps of such compounds, so either may be the nearer.", "The magnetic cell is twice as large as the crystal's primitive cell. That folds the bands, so the next band can be the same one, brought from another wavevector.", "The remaining notes are on the crystal's structure and ground state.", "Another structure of this formula, one built by analogy in space group Cmmm, lies 42 meV per atom below the crystal.", "In its magnetic order, a distortion strains the crystal by up to 0.3% and shifts atoms by up to 0.02 Å, which is averaged out in the structure that is given.", "Without a U, the gap in r²SCAN of a compound with moments on an open d shell can be several times too narrow."]}, "run_times": {"this_property": ["r²SCAN single point with band energies, 8 runs (32 atoms, 128 k-points, spin-polarised): from 34 s (bands at 28 k-points) to 1.8 min (bands at 160 k-points) on 16 vCPUs (AMD EPYC), summing to 11 min.", "BoltzTraP2, band interpolation and Boltzmann transport (32 atoms, 14 bands, 437 irreducible k-points): 6 s on 4 vCPUs (AMD EPYC).", "Together these used 3.1 vCPU-hours."]}}